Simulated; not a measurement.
{"formula": "LiGdNiPb", "space_group": "F-43m", "property": "effective masses", "method": {"name": "r²SCAN without spin–orbit coupling or phonons, as the bare bands' conductivity masses, averaged over each edge's carriers at 300 K", "program": "The DFT code and BoltzTraP2 26.3.1", "known_error": "We have no test on magnets, whose masses depend strongly on the functional."}, "notes": ["The distance to the next band is the least at one k-point, among the states within 0.1 eV of the edge.", "The masses are averaged over magnetic domains.", "Spin–orbit coupling on its heavy atoms can change the masses markedly.", "The moments are held in their order, which a real crystal may have lost at 300 K. Another order, even of nearly the same energy, can halve or double a heavy mass.", "The remaining notes are on the crystal's structure and ground state.", "Without spin–orbit coupling, the gap in r²SCAN of a compound of Pb, Bi or Po can be far wider than the real one, as it is in PbTe and Bi₂Te₃.", "r²SCAN can choose the wrong magnetic order, or give one to a crystal that really has none."], "values": {"electron_mass_mₑ": 0.74, "electron_density_of_states_mass_mₑ": 4.2, "effective_density_of_conduction_states_at_300_K_per_cm3": 2.1e+20, "distance_to_the_next_conduction_band_of_its_spin_eV": 0.81, "hole_mass_mₑ": 0.32, "hole_density_of_states_mass_mₑ": 1.5, "effective_density_of_valence_states_at_300_K_per_cm3": 4.5e+19, "distance_to_the_next_valence_band_of_its_spin_eV": 0.0}, "structure": {"cell": {"a": 6.645}, "sites": [["Li", "4a", 0, 0, 0], ["Gd", "4c", 0.25, 0.25, 0.25], ["Ni", "4b", 0.5, 0.5, 0.5], ["Pb", "4d", 0.75, 0.75, 0.75]], "relaxed_in": "r²SCAN", "starting_structure": "a calculated one from the Alexandria database"}, "ground_state": {"method": "r²SCAN", "program": "dft", "energy_above_hull_meV_per_atom": 73, "magnetic_order": "antiferromagnetic"}, "notes_on_the_results": {"notes": ["The magnetic cell is twice as large as the crystal's primitive cell. That folds the bands, so the next band can be the same one, brought from another wavevector."]}, "run_times": {"this_property": ["r²SCAN single point with band energies, 2 runs (8 atoms, 256 k-points, spin-polarised): 16 s (bands at 2 k-points) and 23 s (bands at 48 k-points) on 4 vCPUs (Intel Xeon).", "r²SCAN single point with band energies, 5 runs (8 atoms, 256 k-points, spin-polarised): from 14 s (bands at 320 k-points) to 57 s (bands at 262 k-points) on 16 vCPUs, summing to 2.7 min.", "BoltzTraP2, band interpolation and Boltzmann transport (8 atoms, 8 bands, 767 irreducible k-points): 37 s on 4 vCPUs (AMD EPYC).", "Together these used 49 vCPU-minutes."]}}